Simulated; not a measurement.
{"formula": "Ca2LaPaSe6", "space_group": "R3", "property": "relaxed structure and formation energy", "method": {"name": "r²SCAN+rVV10", "program": "dft", "known_error": "On compounds of Pa to Cm in our tests, with or without rVV10, it missed over 50 measured formation enthalpies by 0.07 to 0.08 eV per atom and 147 volumes by 2.2% on average. Its competing phases and elements may have used any of our builds. Put on one zero, their energies agreed within 0.13 meV per atom in nine of ten, but about one magnetic run in fifty ended in another state."}, "notes": ["A learned potential took the relaxation's first steps, and DFT finished it. No distortion of lower symmetry was looked for, except any that an order of spins or orbitals brings, so the crystal may be unstable against one.", "The values with spin–orbit coupling rest on a further run, with no atom moved. All the others leave it out. With Pa to Cm we haven't tested the coupling's effect on the formation energy against measurement, and it can differ much between functionals and between programs.", "The hull is built from a list of measured and predicted phases of these elements, in the same method. Most of those were relaxed by a learned potential and then loosely by DFT, which in a few left the potential's cell as it was.", "In our tests the cohesive energies of Th to Cm missed by up to 1 eV per atom.", "A label such as Ca1 counts that element's sites, in the structure's order.", "Our list of phases has no other structure of this formula, so none was compared.", "Few compounds of Pa have been made, so a missing competing phase is likelier than usual.", "Protactinium has no stable isotope, so this crystal is radioactive.", "The gap in r²SCAN+rVV10 is typically 20 to 30% too narrow, by our tests.", "With spin–orbit coupling a gap in r²SCAN+rVV10 is usually too narrow, so it needn't be nearer the real one than the gap without."], "structure": {"cell": {"a": 7.329, "c": 19.542}, "sites": [["Ca", "3a", 0, 0, 0], ["Ca", "3a", 0, 0, 0.4911], ["La", "3a", 0, 0, 0.2001], ["Pa", "3a", 0, 0, 0.6906], ["Se", "9b", 0.0067, 0.7111, 0.5997], ["Se", "9b", 0.0356, 0.3385, 0.7648]], "relaxed_in": "r²SCAN+rVV10", "before_relaxation": {"source": "a calculated one from the Alexandria database", "space_group": "R3", "cell": {"a": 7.391, "c": 19.75}, "sites": [["Ca", "3a", 0, 0, 0], ["Ca", "3a", 0, 0, 0.4926], ["La", "3a", 0, 0, 0.1991], ["Pa", "3a", 0, 0, 0.6912], ["Se", "9b", 0.0008, 0.7083, 0.6013], ["Se", "9b", 0.0372, 0.3383, 0.7655]]}}, "values": {"formation_energy_eV_per_atom": -1.972, "energy_above_hull_meV_per_atom": 87, "cohesive_energy_eV_per_atom": 5.15, "band_gap_eV": 1.92, "gap_is_direct": true, "least_direct_gap_eV": 1.92, "density_g_per_cm3": 5.06, "volume_Å3_per_atom": 30.3, "magnetic_order": "none", "formation_energy_with_spin_orbit_eV_per_atom": -1.98, "band_gap_with_spin_orbit_eV": 1.72, "least_direct_gap_with_spin_orbit_eV": 1.72, "dimensions_of_bonding": 3, "is_polar": true, "nearest_neighbours_Å": {"Pa–Se": 2.77, "Ca–Se": 2.89, "La–Se": 2.94}, "neighbours": {"Ca1": "6 Se (3 at 2.89 and 3 at 3.00 Å) [CaSe₆ octahedron, angles 81 to 101°]", "Ca2": "6 Se (3 at 2.93 and 3 at 3.02 Å) [CaSe₆ octahedron, angles 76 to 105°]", "La": "6 Se (3 at 2.94 and 3 at 3.05 Å) [LaSe₆ octahedron, angles 82 to 102°]", "Pa": "6 Se (3 at 2.77 and 3 at 2.78 Å) [PaSe₆ octahedron, angles 84 to 95°]", "Se1": "1 Pa at 2.78 Å, 2 Ca at 2.89 and 3.02 Å and 1 La at 2.94 Å", "Se2": "1 Pa at 2.77 Å, 2 Ca at 2.93 and 3.00 Å and 1 La at 3.05 Å"}, "shortest_distances_of_other_pairs_Å": {"Ca–Pa": 3.9, "Ca–La": 3.91}, "lowest_mixture_of_other_formulas": [{"formula": "CaSe", "space_group": "Fm-3m", "share_of_atoms": 0.4, "formation_energy_eV_per_atom": -2.337, "structure_is_from": "the Materials Project"}, {"formula": "La2PaSe5", "space_group": "Pnma", "share_of_atoms": 0.4, "formation_energy_eV_per_atom": -2.133, "structure_is_by_analogy": true}, {"formula": "PaSe3", "space_group": "P2_1/m", "share_of_atoms": 0.2, "formation_energy_eV_per_atom": -1.356, "structure_is_by_analogy": true}], "energy_above_that_mixture_meV_per_atom": 87}, "notes_on_the_results": {"notes": ["Through its 6 Se, Ca1 shares a face with 1 La, edges with 3 Pa, and corners with 6 Ca (Ca–Se–Ca 124 to 135°) and 3 La. Through its 6 Se, Ca2 shares a face with 1 Pa, edges with 3 La, and corners with 6 Ca (Ca–Se–Ca 124 to 135°) and 3 Pa. Through its 6 Se, La shares a face with 1 Ca, edges with 3 Ca, and corners with 3 Ca and 6 Pa. Through its 6 Se, Pa shares a face with 1 Ca, edges with 3 Ca, and corners with 3 Ca and 6 La.", "The formation energy is relative to fcc Ca, double hcp La, tetragonal Pa and trigonal Se.", "No moments survive from a start with parallel spins.", "The band gap is direct, at a point near k = (0.65, −0.4, 0.2). The conduction bands are as low at the zone-boundary point k = (0.5, 0, 0.5), to within 0.01 eV. Here k is in the reciprocal axes of the conventional cell."]}, "run_times": {"relaxation_and_ground_state": ["The learned potential PET-MAD, first guess at the structure, which DFT may not use (10 atoms): 11 s on 4 vCPUs (Intel Xeon).", "r²SCAN+rVV10 single point, 3 runs (10 atoms): from 13 s (25 k-points) to 38 s (50 k-points, spin-polarised) on 4 vCPUs (Intel Xeon), summing to 83 s.", "r²SCAN+rVV10 relaxation (10 atoms, 50 k-points, 5 steps): 8 s on 16 vCPUs (AMD EPYC).", "r²SCAN+rVV10 single point with band energies, 2 runs (10 atoms, 50 k-points): 18 s (bands at 42 k-points) and 18 s (bands at 38 k-points) on 16 vCPUs (Intel Xeon).", "r²SCAN+rVV10 single point with band energies (10 atoms, 50 k-points, bands at 30 k-points): 37 s on 4 vCPUs (Intel Xeon).", "r²SCAN+rVV10+SOC single point with band energies, 2 runs (10 atoms, 25 k-points): 13 s (bands at 11 k-points) and 32 s (with a search for the band edges over many further k-points) on 16 vCPUs (Intel Xeon).", "Together these used 32 vCPU-minutes."]}}